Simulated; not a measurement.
{"formula": "K2TlAsCl6", "space_group": "R3", "property": "refractive index and optical absorption", "method": {"name": "r²SCAN+rVV10 by independent particles, moved to HSE06's gap, without excitons, local fields, phonons or spin–orbit coupling", "program": "dft", "known_error": "In our tests on 54 crystals with direct gaps over 1.2 eV, it missed the refractive index measured below the gap by 3% on average, while Abbe numbers were about a quarter too high, and absorption near the edge was often only half the measured."}, "notes": ["If p, d or f levels of Tl form a band edge, spin–orbit coupling mixes them, which can shrink the spread between polarisations.", "The onsets share the error of HSE06's gap. In our tests on ten halides of Tl or Pb, HSE06 without spin–orbit coupling missed the measured gap by 0.3 eV on average, either way.", "In our tests on five halides of Tl or Pb, HSE06's gap with the coupling was 0.4 to 1.0 eV narrower than the measured one.", "The remaining notes are on the crystal's structure and ground state.", "Without spin–orbit coupling, the gap in r²SCAN+rVV10 of a halide of Tl or Pb is typically about 10% too narrow.", "With spin–orbit coupling a gap in r²SCAN+rVV10 is usually too narrow, so it needn't be nearer the real one than the gap without."], "caution": "Some of these results are doubtful; see the notes after them.", "structure": {"cell": {"a": 7.562, "c": 18.417}, "sites": [["K", "3a", 0, 0, 0], ["K", "3a", 0, 0, 0.4885], ["Tl", "3a", 0, 0, 0.2153], ["As", "3a", 0, 0, 0.708], ["Cl", "9b", 0.0316, 0.4169, 0.4495], ["Cl", "9b", 0.0888, 0.702, 0.2941]], "relaxed_in": "r²SCAN+rVV10", "starting_structure": "a calculated one from the Alexandria database"}, "values": {"refractive_index_at_long_wavelengths": 1.99, "electronic_permittivity": 3.96, "refractive_index_at_589_nm": 2.11, "refractive_index_at_589_nm_by_polarisation": {"across c": 2.12, "along c": 2.1}, "birefringence_at_long_wavelengths": 0.017, "birefringence_at_589_nm": 0.022, "abbe_number": 8.8, "onset_of_direct_absorption_at_1_per_μm_eV": 2.88, "onset_above_band_gap_eV": 0.02, "onset_of_direct_absorption_at_10_per_μm_eV": 3.38, "direct_absorption_at_589_nm_per_μm": 0, "efficiency_of_an_ideal_solar_cell_0.5_μm_thick_by_direct_absorption_percent": 5.9}, "ground_state": {"method": "r²SCAN+rVV10", "program": "dft", "energy_above_hull_meV_per_atom": 48, "magnetic_order": "none"}, "notes_on_the_results": {"notes": ["Every transition is moved up by 0.47 eV, which makes the least direct gap 2.86 eV, as in HSE06. That is also its band gap.", "The transition across r²SCAN+rVV10's least direct gap, at Γ, is allowed: its Kane energy 2|p|²/m is 4.47 eV, as a mean over polarisations (6.7 across c and 0.00 along c). That is summed over the 2 transitions within about 0.03 eV of the lowest.", "Some polarisation reaches 1 per μm at 2.86 eV, and at 3.02 eV all of them do, a spread of 0.16 eV. By axis, it is first reached at 2.86 eV across c and 3.02 eV along c.", "Up to 10 eV, the mean ε₂, smoothed by 0.1 eV, has peaks of 4.0 at 4.2 eV and 5.0 at 5.9 eV.", "Sunlight (AM1.5G) offers 2.7 mA/cm² above the band gap of 2.86 eV, of which a film 500 nm thick on a mirror, with no reflection at its front, absorbs 2.5. With only the radiative loss of a perfect absorber with that gap, a film's efficiency would be 5.9%.", "Spin–orbit coupling, which is left out, narrows the least direct gap by 0.38 eV, and may move the onsets by as much. The Abbe number would be lower, with the edge so near to blue light. A solar cell's efficiency could be far from this one."]}, "run_times": {"this_property": ["HSE06 single point with band energies (10 atoms, 3×3×3 k-mesh, bands at 1 k-point): 21 s on 16 vCPUs (Intel Xeon).", "r²SCAN+rVV10 single point with independent-particle optics (10 atoms, 4×4×4 k-mesh, 98 bands, k·p interpolation between the k-points): 78 s on 4 vCPUs (Intel Xeon).", "r²SCAN+rVV10 single point with independent-particle optics (10 atoms, 4×4×4 k-mesh, 1 k-point for the optics, 20 empty bands): 32 s on 4 vCPUs (Intel Xeon).", "Together these used 13 vCPU-minutes."]}}